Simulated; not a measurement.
{"formula": "Bi2Te2S", "space_group": "P2_1/m", "property": "band gap under pressure", "method": {"name": "r²SCAN+rVV10, from cells of slightly less and more volume with the shape and atoms relaxed, at 0 K", "program": "dft", "known_error": "In our tests of r²SCAN on nine mostly stiff crystals without moments, the gap's dE/d ln V was on average 1.0 eV from the measured one and its dE/dP 7 meV per GPa, though a soft crystal's error per GPa can be many times that."}, "notes": ["The remaining notes are on the crystal's structure and ground state.", "The ground state's two gaps alone don't show whether spin–orbit coupling has inverted the bands.", "Without spin–orbit coupling, the gap in r²SCAN+rVV10 of a compound of Pb, Bi or Po can be far wider than the real one, as it is in PbTe and Bi₂Te₃.", "With spin–orbit coupling a gap in r²SCAN+rVV10 is usually too narrow, unless the bands are inverted, so it needn't be nearer the real one than the gap without."], "caution": "Some of these results are doubtful; see the notes after them.", "structure": {"cell": {"a": 6.237, "b": 4.355, "c": 12.187, "beta": 101.94}, "sites": [["Bi", "2e", 0.0998, 0.25, 0.1448], ["Bi", "2e", 0.2817, 0.25, 0.5925], ["Te", "2e", 0.6317, 0.25, 0.2312], ["Te", "2e", 0.8039, 0.25, 0.6124], ["S", "2e", 0.7722, 0.25, 0.9571]], "relaxed_in": "r²SCAN+rVV10", "starting_structure": "a calculated one from the Alexandria database"}, "values": {"gap_slope_with_pressure_meV_per_GPa": null, "gap_slope_with_log_volume_eV": null, "least_direct_gap_slope_with_log_volume_eV": null, "hydrostatic_bulk_modulus_GPa": 34.0}, "ground_state": {"method": "r²SCAN+rVV10", "program": "dft", "energy_above_hull_meV_per_atom": 95, "band_gap_eV": 0.41, "band_gap_with_spin_orbit_eV": 0.09, "magnetic_order": "none"}, "notes_on_the_results": {"notes": ["With 2% less and more volume (steps of 0.02 in ln V), and the shape and atoms relaxed, the pressure changes by +0.73 and −0.63 GPa, which is a bulk modulus of 34.0 GPa. Each 1% of volume changes a by 0.20%, b by 0.54% and c by 0.23%, and the angles too.", "The r²SCAN+rVV10 gap changes by −62 meV when squeezed and by +80 meV when stretched. Those make no single slope. The squeezed side alone gives a dE/d ln V of 3.09 eV and the stretched side 4.01, and neither counts as a result.", "The least direct gap changes by +20 meV when squeezed and by +5 meV when stretched. Those make no single slope. The squeezed side alone gives a dE/d ln V of −0.98 eV and the stretched side 0.23, and neither counts as a result.", "Spin–orbit coupling more than halves the gap in r²SCAN+rVV10, so these values, which leave it out, may be far off.", "The remaining notes are on the crystal's structure and ground state.", "Started from a learned potential's guess instead, DFT relaxes the crystal into another form, with space group P2_1/m and 34.35 Å³ per atom, which is 41 meV per atom lower.", "The crystal lies 95 meV per atom above another structure of this formula, a measured one (COD 9012420) in space group R-3m."]}, "run_times": {"this_property": ["r²SCAN+rVV10 relaxation in a fixed cell, 9 runs (10 atoms, 120 k-points): from 17 s (4 steps) to 30 s (7 steps) on 16 vCPUs (AMD EPYC), summing to 3.6 min.", "r²SCAN+rVV10 single point with band energies, 3 runs (10 atoms, bands at 45 k-points): from 9 s (80 k-points) to 10 s (72 k-points) on 16 vCPUs (AMD EPYC), summing to 29 s.", "Together these used 65 vCPU-minutes."]}}